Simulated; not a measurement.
{"formula": "WO3", "space_group": "Pbcm", "property": "infrared spectrum", "method": {"name": "r²SCAN, from the harmonic vibrations at Γ and the Born charges", "program": "dft", "known_error": "In our tests of r²SCAN on 200 measured infrared and Raman lines of 41 crystals, half of the frequencies were within 1.6% and nine in ten within 7%, soft ones worst, but no intensity was compared with a measurement."}, "notes": ["By symmetry, the optical modes are 6Ag + 6B1g + 3B2g + 3B3g, seen in Raman spectra alone; 5B1u + 8B2u + 8B3u, seen in infrared spectra alone; and 6Au, seen in neither.", "Only a few kinds of bond are examined in naming a mode's motion, so it may also stretch others.", "The lines are at their harmonic, transverse frequencies, and a negative one is imaginary. Stability away from Γ wasn't calculated. Intensities are areas, averaged over directions and for a mole of the formula as it's written. A relative one has the largest as 100, and is null where symmetry forbids the line. Brackets give the direction of the field that is absorbed. Only the main shares of the kinetic energy are given.", "The values leave out spin–orbit coupling.", "The remaining notes are on the crystal's structure and ground state.", "The gap in r²SCAN is typically 20 to 30% too narrow, by our tests."], "caution": "Some of these results are doubtful; see the notes after them.", "values": {"infrared_active_lines": 21, "strongest_line_cm-1": null, "as_calculated_for_the_unstable_structure": {"strongest_line_cm-1": 78, "its_intensity_km_per_mol": 2595, "total_intensity_km_per_mol": 9659, "highest_polar_longitudinal_frequency_cm-1": 1060, "lines": [{"frequency_cm-1": -56, "symmetry": "Au", "relative_intensity": null, "raman_active": false, "kinetic_energy": "O 100%"}, {"frequency_cm-1": 33, "symmetry": "Au", "relative_intensity": null, "raman_active": false, "kinetic_energy": "W 98%"}, {"frequency_cm-1": 76, "symmetry": "B2u (∥ b)", "relative_intensity": 0, "raman_active": false, "kinetic_energy": "W 82%, O 18%"}, {"frequency_cm-1": 78, "symmetry": "B1u (∥ c)", "relative_intensity": 100, "raman_active": false, "kinetic_energy": "O 80%, W 20%", "motion": "stretches W–O"}, {"frequency_cm-1": 83, "symmetry": "Ag", "relative_intensity": null, "raman_active": true, "kinetic_energy": "W 85%"}, {"frequency_cm-1": 85, "symmetry": "B1g", "relative_intensity": null, "raman_active": true, "kinetic_energy": "W 83%, O 17%"}, {"frequency_cm-1": 131, "symmetry": "Ag", "relative_intensity": null, "raman_active": true, "kinetic_energy": "W 94%"}, {"frequency_cm-1": 196, "symmetry": "Au", "relative_intensity": null, "raman_active": false, "kinetic_energy": "O 99%"}, {"frequency_cm-1": 202, "symmetry": "B3u (∥ a)", "relative_intensity": 0, "raman_active": false, "kinetic_energy": "W 75%, O 25%"}, {"frequency_cm-1": 221, "symmetry": "B1g", "relative_intensity": null, "raman_active": true, "kinetic_energy": "W 65%, O 35%"}, {"frequency_cm-1": 244, "symmetry": "B3g", "relative_intensity": null, "raman_active": true, "kinetic_energy": "W 62%, O 38%"}, {"frequency_cm-1": 245, "symmetry": "B3u (∥ a)", "relative_intensity": 0, "raman_active": false, "kinetic_energy": "O 100%"}, {"frequency_cm-1": 252, "symmetry": "B2g", "relative_intensity": null, "raman_active": true, "kinetic_energy": "W 55%, O 45%"}, {"frequency_cm-1": 253, "symmetry": "B2u (∥ b)", "relative_intensity": 0, "raman_active": false, "kinetic_energy": "O 100%"}, {"frequency_cm-1": 264, "symmetry": "B1u (∥ c)", "relative_intensity": 0, "raman_active": false, "kinetic_energy": "O 100%"}, {"frequency_cm-1": 272, "symmetry": "Ag", "relative_intensity": null, "raman_active": true, "kinetic_energy": "O 92%"}, {"frequency_cm-1": 283, "symmetry": "B3u (∥ a)", "relative_intensity": 0, "raman_active": false, "kinetic_energy": "O 98%"}, {"frequency_cm-1": 284, "symmetry": "B2u (∥ b)", "relative_intensity": 13, "raman_active": false, "kinetic_energy": "O 89%"}, {"frequency_cm-1": 292, "symmetry": "B3g", "relative_intensity": null, "raman_active": true, "kinetic_energy": "O 99%"}, {"frequency_cm-1": 298, "symmetry": "B1g", "relative_intensity": null, "raman_active": true, "kinetic_energy": "O 84%, W 16%"}, {"frequency_cm-1": 309, "symmetry": "B2u (∥ b)", "relative_intensity": 9, "raman_active": false, "kinetic_energy": "O 86%"}, {"frequency_cm-1": 323, "symmetry": "Au", "relative_intensity": null, "raman_active": false, "kinetic_energy": "O 100%"}, {"frequency_cm-1": 323, "symmetry": "B1u (∥ c)", "relative_intensity": 0, "raman_active": false, "kinetic_energy": "O 100%"}, {"frequency_cm-1": 327, "symmetry": "B2u (∥ b)", "relative_intensity": 5, "raman_active": false, "kinetic_energy": "O 95%"}, {"frequency_cm-1": 330, "symmetry": "B3u (∥ a)", "relative_intensity": 16, "raman_active": false, "kinetic_energy": "O 84%, W 16%"}, {"frequency_cm-1": 330, "symmetry": "B1u (∥ c)", "relative_intensity": 0, "raman_active": false, "kinetic_energy": "O 100%"}, {"frequency_cm-1": 331, "symmetry": "B2g", "relative_intensity": null, "raman_active": true, "kinetic_energy": "O 97%"}, {"frequency_cm-1": 332, "symmetry": "Ag", "relative_intensity": null, "raman_active": true, "kinetic_energy": "O 95%"}, {"frequency_cm-1": 358, "symmetry": "B1g", "relative_intensity": null, "raman_active": true, "kinetic_energy": "O 71%, W 29%"}, {"frequency_cm-1": 375, "symmetry": "B3u (∥ a)", "relative_intensity": 0, "raman_active": false, "kinetic_energy": "O 85%"}, {"frequency_cm-1": 379, "symmetry": "B2g", "relative_intensity": null, "raman_active": true, "kinetic_energy": "O 59%, W 41%"}, {"frequency_cm-1": 424, "symmetry": "B3g", "relative_intensity": null, "raman_active": true, "kinetic_energy": "O 63%, W 37%"}, {"frequency_cm-1": 456, "symmetry": "Au", "relative_intensity": null, "raman_active": false, "kinetic_energy": "O 100%"}, {"frequency_cm-1": 578, "symmetry": "Au", "relative_intensity": null, "raman_active": false, "kinetic_energy": "O 100%", "motion": "stretches W–O"}, {"frequency_cm-1": 607, "symmetry": "B1u (∥ c)", "relative_intensity": 84, "raman_active": false, "kinetic_energy": "O 100%", "motion": "stretches W–O"}, {"frequency_cm-1": 702, "symmetry": "Ag", "relative_intensity": null, "raman_active": true, "kinetic_energy": "O 96%", "motion": "stretches W–O"}, {"frequency_cm-1": 712, "symmetry": "B2u (∥ b)", "relative_intensity": 64, "raman_active": false, "kinetic_energy": "O 96%", "motion": "stretches W–O"}, {"frequency_cm-1": 759, "symmetry": "B3u (∥ a)", "relative_intensity": 13, "raman_active": false, "kinetic_energy": "O 94%", "motion": "stretches W–O"}, {"frequency_cm-1": 782, "symmetry": "B1g", "relative_intensity": null, "raman_active": true, "kinetic_energy": "O 95%", "motion": "stretches W–O"}, {"frequency_cm-1": 790, "symmetry": "B3u (∥ a)", "relative_intensity": 54, "raman_active": false, "kinetic_energy": "O 95%", "motion": "stretches W–O"}, {"frequency_cm-1": 798, "symmetry": "B2u (∥ b)", "relative_intensity": 14, "raman_active": false, "kinetic_energy": "O 96%", "motion": "stretches W–O"}, {"frequency_cm-1": 800, "symmetry": "Ag", "relative_intensity": null, "raman_active": true, "kinetic_energy": "O 96%", "motion": "stretches W–O"}, {"frequency_cm-1": 1008, "symmetry": "B2u (∥ b)", "relative_intensity": 0, "raman_active": false, "kinetic_energy": "O 100%", "motion": "stretches W–O"}, {"frequency_cm-1": 1021, "symmetry": "B1g", "relative_intensity": null, "raman_active": true, "kinetic_energy": "O 97%", "motion": "stretches W–O"}, {"frequency_cm-1": 1058, "symmetry": "B3u (∥ a)", "relative_intensity": 0, "raman_active": false, "kinetic_energy": "O 99%", "motion": "stretches W–O"}]}}, "structure": {"cell": {"a": 3.907, "b": 7.673, "c": 7.45}, "sites": [["W", "4d", 0.0608, 0.0298, 0.25], ["O", "4a", 0, 0, 0], ["O", "4d", 0.0076, 0.2598, 0.25], ["O", "4d", 0.4906, 0.5132, 0.25]], "relaxed_in": "r²SCAN", "starting_structure": "a calculated one from the Materials Project"}, "ground_state": {"method": "r²SCAN", "program": "dft", "energy_above_hull_meV_per_atom": 0, "magnetic_order": "none"}, "notes_on_the_results": {"notes": ["The second strongest line, at 607 cm⁻¹, is 84% as strong as the strongest, so a small error could make them change places. No line or strength counts as a value, since the structure is unstable.", "The Born charges, as means over directions and each element's atoms, are 8.72 for W and −2.91 for O. A line's dipole needn't follow from the mean Born charges, since their principal values run from 7.19 to 10.63 for W and from −8.11 to −0.93 for O.", "An imaginary frequency means that in r²SCAN the crystal would distort along that vibration. Moving the atoms along the vibration at 56i cm⁻¹ would lower the space group to P2_12_12.", "The polar mode at 78 cm⁻¹ is so soft that a small error in the forces would move it far."]}, "run_times": {"this_property": ["r²SCAN DFPT Γ-point phonons, permittivity and Born charges with their ground state (16 atoms, 72 k-points, further k-points of its own for the field's response): 86 s on 16 vCPUs (AMD EPYC)."]}}